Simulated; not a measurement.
{"formula": "Ba3Zn3Al", "space_group": "C2/m", "property": "plasma frequency and Fermi velocity", "method": {"name": "r²SCAN", "program": "The DFT code and BoltzTraP2 26.3.1", "known_error": "In our tests on 28 metals, its plasma frequencies missed the measured ones by 13% in the median and were mostly too high, most of all in the magnets Fe and FeSn, at 1.7 and 2.6 times the measured."}, "notes": ["BoltzTraP2 interpolated the bands from 2881 irreducible k-points. The sums over the Fermi surface are at 300 K, without spin–orbit coupling. The plasma frequency is Drude's, unscreened. All electrons are taken to have one mean free path λ, which isn't calculated. Correlations that make electrons heavier are left out."], "structure": {"cell": {"a": 12.361, "b": 4.761, "c": 16.354, "beta": 110.57}, "sites": [["Ba", "4i", 0.0338, 0, 0.3949], ["Ba", "4i", 0.0991, 0, 0.9214], ["Ba", "4i", 0.2714, 0, 0.238], ["Zn", "4i", 0.3275, 0, 0.4582], ["Zn", "4i", 0.4064, 0, 0.9191], ["Zn", "4i", 0.4242, 0, 0.7615], ["Al", "4i", 0.2584, 0, 0.6052]], "relaxed_in": "r²SCAN", "starting_structure": "a guess, made by putting other elements into a known structure and scaling its cell"}, "values": {"plasma_frequency_eV": 2.17, "rms_fermi_velocity_1e5_m_per_s": 2.79, "resistivity_times_mean_free_path_1e-16_ohm_m2": 32.7, "lowest_plasma_frequency_eV": 1.41, "highest_plasma_frequency_eV": 2.62, "resistivity_times_mean_free_path_along_best_axis_1e-16_ohm_m2": 22.2, "resistivity_times_mean_free_path_along_worst_axis_1e-16_ohm_m2": 66.6}, "ground_state": {"method": "r²SCAN", "program": "dft", "energy_above_hull_meV_per_atom": 42, "magnetic_order": "none"}, "notes_on_the_results": {"notes": ["The plasma frequency is 2.62 eV along b, 2.29 at 14° from the normal to the ab plane and 1.41 at 14° from a, with a root mean square of 2.17. On their own k-mesh, these sums have 0.74 states per eV and atom at the Fermi level.", "The resistivity times λ is 22.2 × 10⁻¹⁶ Ω m² along b, 31.6 at 19° from the normal to the ab plane and 66.6 at 19° from a, with a harmonic mean of 32.7.", "The remaining notes are on the crystal's structure and ground state.", "Another structure of this formula, one from Alexandria in space group Cmcm, lies 19 meV per atom below the crystal."]}, "run_times": {"this_property": ["r²SCAN single point with band energies, 10 runs (14 atoms, 120 k-points): from 16 s (bands at 58 k-points) to 1.9 min (bands at 320 k-points) on 16 vCPUs, summing to 8.5 min.", "BoltzTraP2, band interpolation and Boltzmann transport, 5 runs (14 atoms, 9 bands): from 3 s (58 irreducible k-points) to 43 s (2,881 irreducible k-points) on 4 vCPUs (AMD EPYC), summing to 57 s.", "Together these used 2.3 vCPU-hours."]}}